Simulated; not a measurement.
{"formula": "Sr2Au5Zn5", "space_group": "Pmmm", "property": "electric field gradients and quadrupole couplings", "method": {"name": "r²SCAN", "program": "dft", "known_error": "These runs use's own PAW data, which differ from the ground state's."}, "notes": ["The gradients are for atoms at rest. Vzz is the tensor's principal value of largest size. A coupling is the size of eQVzz/h, for the isotope's tabulated quadrupole moment Q (Stone, IAEA, INDC(NDS)-0833, 2021). A site's number counts its element's sites in the structure's order.", "Spin–orbit coupling is left out, which can move the gradients at and beside Au. In our tests it moved some heavy elements' by next to nothing, and Bi's in Bi₂Se₃ by over half."], "caution": "Some of these results are doubtful; see the notes after them.", "structure": {"cell": {"a": 4.36, "b": 5.491, "c": 9.885}, "sites": [["Sr", "1a", 0, 0, 0], ["Sr", "1g", 0, 0.5, 0.5], ["Au", "1d", 0.5, 0, 0.5], ["Au", "2q", 0, 0, 0.3169], ["Au", "2r", 0, 0.5, 0.1671], ["Zn", "1f", 0.5, 0.5, 0], ["Zn", "4v", 0.5, 0.2501, 0.2481]], "relaxed_in": "r²SCAN", "starting_structure": "a calculated one from the Alexandria database"}, "values": {"sites": {"Sr1": {"Vzz_1e21_V_per_m2": 8.41, "asymmetry": 0.09, "isotope": "87Sr", "quadrupole_coupling_size_MHz": 62.0, "highest_NQR_line_MHz": 10.3}, "Sr2": {"Vzz_1e21_V_per_m2": 6.81, "asymmetry": 0.02, "isotope": "87Sr", "quadrupole_coupling_size_MHz": 50.3, "highest_NQR_line_MHz": 8.38}, "Au1": {"Vzz_1e21_V_per_m2": 25.3, "asymmetry": 0.02, "Vzz_axis": "along b", "isotope": "197Au", "quadrupole_coupling_size_MHz": 335, "highest_NQR_line_MHz": 167}, "Au2": {"Vzz_1e21_V_per_m2": -13.4, "asymmetry": 0.6, "Vzz_axis": "along a", "isotope": "197Au", "quadrupole_coupling_size_MHz": 177, "highest_NQR_line_MHz": 93.6}, "Au3": {"Vzz_1e21_V_per_m2": -9.99, "asymmetry": 0.39, "Vzz_axis": "along a", "isotope": "197Au", "quadrupole_coupling_size_MHz": 132, "highest_NQR_line_MHz": 67.7}, "Zn1": {"Vzz_1e21_V_per_m2": 5.77, "asymmetry": 0.63, "isotope": "67Zn", "quadrupole_coupling_size_MHz": 17.0, "highest_NQR_line_MHz": 4.79}, "Zn2": {"Vzz_1e21_V_per_m2": 6.42, "asymmetry": 0.51, "isotope": "67Zn", "quadrupole_coupling_size_MHz": 18.9, "highest_NQR_line_MHz": 5.44}}}, "ground_state": {"method": "r²SCAN", "program": "dft", "energy_above_hull_meV_per_atom": 39, "magnetic_order": "none"}, "notes_on_the_results": {"notes": ["By Löwdin's projections in the DFT code, Au1's d orbitals hold 9.75 electrons, and dxy + dx²−y² − (dxz + dyz)/2 − dz² is −0.01, with z along the axis of Vzz; Au2's d orbitals hold 9.73 electrons, and dxy + dx²−y² − (dxz + dyz)/2 − dz² is +0.03, with z along the axis of Vzz; Au3's d orbitals hold 9.74 electrons, and dxy + dx²−y² − (dxz + dyz)/2 − dz² is +0.02, with z along the axis of Vzz. These counts move charge from anions to cations, so they compare only between sites with like neighbours, and to about 0.03 electron. A positive imbalance makes Vzz more positive, but uneven p orbitals, which aren't counted, often outweigh it.", "The gradient at Au1, Au2 and Au3 is less sure than the known error says. Those of linear gold(I) were 11 to 38% too small, and those of square-planar gold(III) up to 1.9 mm/s off, most of all where the measured one is near zero.", "At Sr1, Sr2, Zn1 and Zn2, a coarser mesh of k-points may change the gradient by up to a quarter, or by 0.04 × 10²¹ V/m² where it is small."]}, "run_times": {"this_property": ["r²SCAN single point with electric field gradients (12 atoms, 792 k-points): 37 s on 4 vCPUs (Intel Xeon).", "r²SCAN single point with electric field gradients on a coarser k-mesh as a check (12 atoms, 378 k-points): 45 s on 4 vCPUs (Intel Xeon).", "r²SCAN single point (12 atoms, 378 k-points): 18 s on 16 vCPUs (AMD EPYC).", "Together these used 10 vCPU-minutes."]}}